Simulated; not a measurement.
{"property": "capture of carriers at a defect's level", "host": "monoclinic ZrO₂", "formula": "ZrO2", "space_group": "P2_1/c", "defect": "Ti on a site of Zr", "symbol": "Ti_Zr", "level": "(+2/+1)", "series": ["Capture at the levels of Ti_Zr in monoclinic ZrO₂", "Capture at the (+2/+1) level of Ti_Zr in monoclinic ZrO₂, alone and with a neighbouring defect", "Capture at the (+2/+1) level of defects on a site of Zr in monoclinic ZrO₂", "Capture at the (+2/+1) level of Ti on a cation's site, in several hosts"], "method": "Every value is calculated by DFT, and not measured, in our plane-wave PAW DFT code. Each is under its method's name: the screened hybrid HSE06; DD-r²SCAN, which is r²SCAN with a share of 1/ε∞ = 0.206 of unscreened exact exchange; the middle-range hybrid HISS; or plain r²SCAN, whose gap is too narrow. The cell has 144 sites, on r²SCAN's lattice, with one mean-value k-point and smooth cutoffs centred on 510 eV (HSE06 and HISS) and 540 eV (DD-r²SCAN and r²SCAN). Each charge's start came from a search of many sites, shapes and spins in r²SCAN and HSE06, on an earlier build. HSE06 relaxed those starts. To find two states that a downhill path joins, one charge's structure is then given the other charge and relaxed. Each method relaxed both states at those spins, and followed each along the line through the minima, with closed shells kept unpolarised. Lower electronic states were searched for at both minima's structures, and not at the other points. The points take a looser SCF tolerance than the default, which moved a test's energy by under 0.2 meV. Where the carrier leaves its orbital on the defect, the difference of the two curves is extended as a straight line. Levels have Kumagai and Oba's correction (Phys. Rev. B 89, 195205), and count from that method's own band edges. The ions beyond the cell are added, as a second vibration that a point charge displaces, to the relaxation energies, Huang–Rhys factors, light, barriers and cross-sections. Cross-sections follow Alkauskas, Yan and Van de Walle (Phys. Rev. B 90, 075202), on each method's anharmonic curves. All take HSE06's electron–phonon coupling with the bands within 26 meV of the edge, uncorrected for the cell's charge, and a point charge's Sommerfeld factor at HSE06's harmonic mean mass. That analysis is by our own code. There is no spin–orbit coupling, dispersion term, vibrational entropy or narrowing of the gap by vibrations.", "lab_check": {"result": "This kind missed most of the marks that were set before it was compared with measurements. Only its levels passed. The figures are HSE06's, mostly for Si, Ge and GaN, and no gate oxide or silicon nitride was checked.", "levels": "Passed in HSE06 and DD-r²SCAN, and missed in the other two. 55 of 57 were found, and missed by 0.13 eV on average (10% of the gap), and by up to 0.67. DD-r²SCAN's missed by 0.13, HISS's by 0.18 and r²SCAN's by 0.28. Differences within a host missed by 0.14 eV, which is 90% of their mean size, though those over 0.2 eV had the right sign in 93% of pairs. The only three in oxides (Ga₂O₃ and ZnO) were all about 0.4 eV too shallow (34 to 71% of their depth). HSE06's gaps of GaN and AlN are 8% too narrow, and the other hybrids' 5 to 16% too wide. Oxides' gaps may be further off.", "relaxation_energies": "Missed. 20 were too large by 0.17 eV on average (53% of the measured mean), as an offset and not a factor, and the other hybrids' were larger still. In GaN about 0.07 eV of that comes from how the measured ones are defined. Changes within a host were good to 28%, and those over 0.1 eV had the right sign in 96% of pairs. Ten phonon energies were 37% too low, largely as they leave out the ions beyond the cell.", "light": "Missed. All 16 energies were too low, by 0.45 eV on average (17%; DD-r²SCAN's missed by 12% and HISS's by 11%) and by up to 1.3 in ZnO, though changes over 0.2 eV within a host all had the right sign. Ten widths in GaN were within 11% on average, but their order was unreliable.", "cross_sections": "Missed badly. 30 of 44 got a value. The 16 that release under three times their relaxation energy were off by a median factor of 10, and by up to 10⁵. The other 14 were off by a median factor of about 6,000, and by up to 10¹⁰ or more, nearly all too low, as were all 7 at attractive centres.", "barriers": "Missed. The cross-sections' own had a value for only 11, which missed by 0.02 eV on average, or as much as their size. Of the 16 classical barriers on the curves, 8 were under 0.1 eV, and the rest were 0.12 to 2.3 eV. So a high barrier or a small cross-section here doesn't show that the real capture is slow."}, "known_error": "A random sample, of 69 levels of 25 defects, was repeated in HSE06 in a cell about twice as large, at one k-point. In gaps over 2 eV the levels moved by 0.3% of the gap on average, the relaxation energies by 1.5% of their mean and the barriers by 5% of theirs. In narrower gaps those were 1.3%, 7% and 27%, the last mostly in a few cases. Cross-sections typically moved under twofold, but at worst by over 10⁵ (in Ge). By the later, fuller set of those repeats, about one in nine distances between the minima, and one in seven Huang–Rhys factors, moved by 10% or more. Searching 26 crossings in all coordinates changed their barriers by about 20% of their mean, and lowered 5 by over 0.1 eV. In a small cell, VASP's HSE06 repeated 172 sums of the two relaxation energies to 0.3% of their mean in the wider gaps, and to 0.5% in the narrower. In one more it ended in another electronic state, and was 55% higher. A barrier that rests on an extended curve is rough. Searching 61 defects again, with three times the random moves, found a lower state at 7 of their 183 stable charges (4%).", "definitions": "Q is the mass-weighted distance along the straight line from the higher charge's minimum (x = 0) to the lower's (x = 1). A charge's relaxation energy is its energy at the other's structure above its own minimum. Its phonon energy is from the cell's curvature along Q about that minimum, and its Huang–Rhys factor counts the phonons in its relaxation. A barrier on the curves is the least classical energy at which the two states meet, with the carrier at its band's edge. Tunnelling or a crossing off the line can make a real activation energy far lower, and a repulsive centre's field adds to it. Marcus's is (released − λ)²/4λ, for the mean relaxation energy λ, where the two are within twofold. A capture is inverted if it releases more than the final charge's relaxation energy. Light's energies are vertical ones, between the level and that band's edge. They're given where they lie in the gap and both charges keep the carrier on the defect, and don't show that it glows. A width is at half height, for a Gaussian. It takes one vibration along the line for all those in the cell, and so is narrower than they would give wherever soft and stiff ones both take part. A cross-section is for direct capture by many phonons alone, into one final structure, and is the coefficient over √(3kT/m), with the density-of-states mass. It leaves out capture through excited or hydrogen-like states, other vibrations, Auger capture and light, so a real one can be far larger. The carrier is taken to be in its band, though many oxides trap holes by themselves. A host's atom between the sites, with an empty site beside it, has sometimes just swung aside by about 1 Å, with its bonds whole. A small v is a vacancy.", "notes_with_values_in_HSE06_unless_they_name_another_method": ["In this host HSE06 traps a hole with no defect, about 0.18 eV from its band's edge. So a defect binds one only by as much as its level is deeper than that.", "Some of these results are doubtful; see the notes after them."], "band_gap_eV": {"HSE06": 5.29, "DD-r²SCAN": 6.01, "HISS": 6.14, "r²SCAN": 4.15}, "level_above_valence_band_eV": {"HSE06": 0.27, "DD-r²SCAN": 0.67, "HISS": 0.77}, "distance_between_the_minima_u½Å": {"HSE06": 2.59, "DD-r²SCAN": 2.66, "HISS": 2.79}, "longest_move_of_an_atom_Å": {"HSE06": 0.24, "DD-r²SCAN": 0.16, "HISS": 0.17}, "part_of_each_relaxation_energy_from_ions_beyond_the_cell_eV": 0.27, "states": [{"charge": 2, "net_spin_μB": 2, "structure_in_HSE06": "One Ti lies on a 7-fold site of Zr, with 7 O at 1.91 to 2.13 Å.", "relaxation_is_a_rough_one_from_an_extended_curve_in": "HSE06, DD-r²SCAN and HISS", "relaxation_energy_eV": {"HSE06": 1.19, "DD-r²SCAN": 1.12, "HISS": 1.37}, "phonon_energy_meV": {"HSE06": 35, "DD-r²SCAN": 34, "HISS": 35}, "Huang_Rhys_factor": {"HSE06": 29.0, "DD-r²SCAN": 28.0, "HISS": 35.0}}, {"charge": 1, "net_spin_μB": 1, "structure_in_HSE06": "One Ti lies on a 7-fold site of Zr, with 7 O at 1.86 to 2.30 Å.", "relaxation_energy_eV": {"HSE06": 1.49, "DD-r²SCAN": 1.33, "HISS": 1.44}, "phonon_energy_meV": {"HSE06": 40, "DD-r²SCAN": 37, "HISS": 37}, "Huang_Rhys_factor": {"HSE06": 34.0, "DD-r²SCAN": 32.0, "HISS": 35.0}}], "electron_capture": {"reaction": "Ti_Zr(+2) + e⁻ → Ti_Zr(+1)", "centre": "attractive", "energy_released_eV": {"HSE06": 5.02, "DD-r²SCAN": 5.34, "HISS": 5.36}, "barrier_rests_on_an_extended_curve_in": "HSE06, DD-r²SCAN and HISS", "barrier_on_the_curves_eV": {"DD-r²SCAN": "over 2.5", "HISS": "over 2.5"}, "Marcus's_barrier_eV": {"HSE06": "over 2.5", "DD-r²SCAN": "over 2.5", "HISS": "over 2.5"}, "emitted_light_eV": {"HSE06": 3.53, "DD-r²SCAN": 4.01, "HISS": 3.92}, "its_width_at_0_K_eV": {"HSE06": 0.61, "DD-r²SCAN": 0.58, "HISS": 0.59}, "doubts_on_the_cross_section": "In HSE06 the capture releases over three times its relaxation energy, where one vibration gives far too little, and other routes usually take over. An attractive centre often captures much faster through its hydrogen-like states.", "direct_multiphonon_cross_section_at_300_K_cm²": {"HSE06": "under 1e-24", "DD-r²SCAN": "under 1e-24", "HISS": "under 1e-24"}, "in_HSE06": {"coupling_eV_per_u½Å": 0.011, "coupling_taken_at": "Ti_Zr(+2)", "Sommerfeld_factor_at_300_K": 19.0}}, "hole_capture": {"reaction": "Ti_Zr(+1) + h⁺ → Ti_Zr(+2)", "centre": "repulsive", "energy_released_eV": {"HSE06": 0.27, "DD-r²SCAN": 0.67, "HISS": 0.77}, "barrier_rests_on_an_extended_curve_in": "HSE06, DD-r²SCAN and HISS", "barrier_on_the_curves_eV": {"DD-r²SCAN": 0.06, "HISS": 0.07}, "Marcus's_barrier_eV": {"HSE06": 0.21, "DD-r²SCAN": 0.06, "HISS": 0.07}, "absorbed_light_that_frees_the_carrier_eV": {"HSE06": 1.76, "DD-r²SCAN": 2.0, "HISS": 2.22}, "direct_multiphonon_cross_section_at_300_K_cm²": {"HSE06": 6.2e-20, "DD-r²SCAN": 1.3e-17, "HISS": 6.8e-18}, "its_range_among_the_hybrids_in_decades": 2.3, "in_HSE06": {"coupling_eV_per_u½Å": 0.032, "coupling_taken_at": "Ti_Zr(+2)", "Sommerfeld_factor_at_300_K": 0.0033, "coefficient_at_300_K_cm³_per_s": 4e-13, "cross_section_cm²": {"150 K": 4.5e-22, "450 K": 7.1e-19}, "its_activation_energy_near_300_K_eV": 0.17}}, "agreement_between_methods": {"the_level_lies": {"in the gap's lower half": "HSE06, DD-r²SCAN and HISS"}, "the_lower_barrier_on_the_curves_is": {"the hole's": "HSE06, DD-r²SCAN and HISS"}, "the_electron's_capture_is": {"inverted": "HSE06, DD-r²SCAN and HISS"}, "the_hole's_capture_is": {"not inverted": "HSE06, DD-r²SCAN and HISS"}, "range_of_λ_among_the_hybrids_as_percent_of_its_mean": 13}, "atoms_in_HSE06": {"orbital_that_takes_the_carrier": "By Löwdin's projections at x = 0.5 and one k-point, which can make like atoms differ, it has 48% on O7 (mostly p) and 25% on O1 (mostly p), and 3% on the half of the atoms that is furthest from the defect.", "bonds_and_near_distances_that_change_most_Å_from_+2_to_+1": ["O1–O7 2.24 → 2.62", "Zr1–O1 2.521 → 2.240", "O6–Ti1 2.109 → 2.295", "Zr2–O7 2.174 → 2.050", "Zr2–O9 2.194 → 2.301", "O1–O5 2.50 → 2.60", "Zr3–O7 2.178 → 2.073", "O3–Ti1 1.987 → 2.060"], "columns": "atom | place at x = 0, in Å from the defect's middle | move to x = 1, in Å | moments at x = 0 and 1, in μB | Bader charges likewise", "nearest_atoms": ["Ti1 | 0.00 0.00 0.00 | 0.10 -0.12 -0.01 | -0.04 -0.02 | 2.43 2.42", "O1 | 1.39 -1.23 -0.44 | -0.02 -0.07 -0.23 | 0.46 0.08 | -1.03 -1.23", "O2 | -1.33 -1.08 0.95 | 0.01 -0.01 -0.02 | 0.00 0.00 | -1.33 -1.33", "O3 | -0.48 1.40 -1.32 | 0.02 -0.03 0.01 | 0.00 0.00 | -1.33 -1.35", "O4 | -0.88 -1.04 -1.58 | -0.06 -0.03 -0.02 | 0.01 0.00 | -1.35 -1.35", "O5 | 1.75 1.13 0.29 | 0.02 -0.04 -0.03 | 0.78 0.79 | -0.81 -0.81", "O6 | -0.85 1.49 1.22 | -0.03 0.05 0.02 | 0.01 0.02 | -1.35 -1.36", "O7 | 1.02 -0.75 1.71 | -0.08 0.09 0.12 | 0.56 0.01 | -0.97 -1.30", "Zr1 | 0.59 -2.18 -2.64 | 0.03 0.04 0.02 | 0.01 0.00 | 2.73 2.73", "Zr2 | -0.26 -2.23 2.65 | 0.06 0.07 -0.02 | 0.01 0.00 | 2.75 2.73", "Zr3 | 2.76 0.44 2.25 | -0.09 -0.04 0.01 | 0.01 0.00 | 2.73 2.73", "O8 | 0.61 -1.40 4.42 | -0.04 -0.07 0.10 | 0.03 0.00 | -1.33 -1.34", "O9 | -1.32 -3.72 3.87 | -0.01 -0.01 0.01 | 0.00 0.00 | -1.39 -1.39"]}, "curves_in_HSE06": {"columns": "x | Q in u½Å | the cell's energy in eV above its own minimum, of Ti_Zr(+2) | of Ti_Zr(+1). Brackets mark a point that the curve leaves out, as one charge's electrons are changing their state there or before it, and a dash one that wasn't obtained.", "points": ["-1.44 | -3.73 | 2.619 | –", "-1.09 | -2.83 | 1.425 | –", "-0.75 | -1.93 | 0.623 | –", "-0.39 | -1.02 | 0.163 | (1.710)", "0.00 | 0.00 | 0.000 | 1.218", "0.25 | 0.65 | 0.058 | 0.695", "0.50 | 1.29 | 0.216 | 0.310", "0.75 | 1.94 | (0.422) | 0.078", "1.00 | 2.59 | (0.448) | 0.000", "1.34 | 3.46 | (0.576) | 0.144", "1.68 | 4.35 | (1.016) | 0.610", "2.02 | 5.23 | (1.795) | 1.417", "2.36 | 6.11 | (2.975) | 2.626"]}, "host_crystal": {"primitive_cell_Å": ["5.1534 0.0000 -0.0098", "0.0000 5.2249 0.0000", "-0.8617 0.0000 5.2606"], "supercell_matrix": [[-1, -2, -1], [1, -2, 1], [-2, 1, 1]], "nearest_image_Å": 12.5, "means_over_directions_in_r²SCAN": {"optical_permittivity": 4.86, "static_permittivity": 20.1, "mean_longitudinal_optical_phonon_meV": 87}, "masses_of_one_band_and_valley_in_HSE06": {"electron": {"density_of_states": 3.1, "harmonic_mean": 1.4}, "hole": {"density_of_states": 3.3, "harmonic_mean": 2.6}}}, "notes_on_the_results": {"notes_with_values_in_HSE06_unless_they_name_another_method": ["The search for starts, in HSE06 or r²SCAN, met a state well under its own lowest Ti_Zr(+2), at this charge or another, in which the host had rearranged further or another defect had formed. That state wasn't taken as a start.", "The search for starts, in HSE06 or r²SCAN, met a state well under its own lowest Ti_Zr(+1), at this charge or another, in which the host had rearranged further or another defect had formed. That state wasn't taken as a start.", "In r²SCAN a carrier spread over the cell on relaxing, so there are no values.", "With no defect, this host traps two holes in HSE06 as an O–O bond, and this level is little deeper than that, if at all. "]}, "run_times": ["HSE06 relaxation and search for lower electronic states in our DFT code, 3 runs (144 atoms): 28 to 46 s each on one H100.", "HSE06 in our DFT code: both charges' relaxations, the points of both curves, and the searches for lower electronic states (144 atoms): 295 s on one H100.", "HSE06 relaxation of the perfect supercell, and band edges in the primitive cell, in our DFT code (144 atoms): 16 s on one H200.", "HSE06 electron–phonon couplings with the band edges in our DFT code (144 atoms): 97 s on one H100.", "DD-r²SCAN in our DFT code: both charges' relaxations, the points of both curves, and the searches for lower electronic states (144 atoms): 341 s on one H100.", "DD-r²SCAN relaxation of the perfect supercell, and band edges in the primitive cell, in our DFT code (144 atoms): 24 s on one H200.", "HISS in our DFT code: both charges' relaxations, the points of both curves, and the searches for lower electronic states (144 atoms): 351 s on one H100.", "HISS relaxation of the perfect supercell, and band edges in the primitive cell, in our DFT code (144 atoms): 33 s on one H200.", "r²SCAN in our DFT code: both charges' relaxations, the points of both curves, and the searches for lower electronic states (144 atoms): 1,445 s on 32 vCPUs (AMD EPYC 9755).", "r²SCAN relaxation of the perfect supercell, and band edges in the primitive cell, in our DFT code (144 atoms): 12 s on 32 vCPUs (AMD EPYC)."]}